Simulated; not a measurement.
{"formula": "MoSi2", "space_group": "P6_222", "property": "lattice thermal conductivity", "of": {"temperature_K": 300}, "method": {"name": "the phonons' Boltzmann equation with three-phonon, four-phonon and isotope scattering, and wave-like tunnelling between branches, on forces from r²SCAN", "program": "The DFT code, phono3py 4.13 and FourPhonon 1.3, with our own scripts for the force constants", "known_error": "In our test of r²SCAN near 300 K on 44 crystals that are bonded in three dimensions, it lay typically 13% above single crystals' measured values and 50% above polycrystals', and one in ten was off by a factor of 2."}, "notes": ["The conductivity is a mean over directions, for the perfect lattice as it is at 0 K, whether or not that survives to this temperature.", "The force constants were fitted to the forces in 100 randomly displaced supercells, without the long-range forces of Born charges, for which the crystal's gap in r²SCAN is too narrow.", "The strongest bonds set the cubic forces' share, which says little of a loosely held atom.", "The carriers' medians are weighted by the heat that each mode carries, and that of the free path needn't be the product of the other two. These medians follow whichever modes still carry the heat, so more scattering can raise them.", "Branches are counted from the lowest at each wavevector.", "The phonons' mesh has 1,089 wavevectors, and a listed mode's share of the heat is that of all its equivalent wavevectors together. The modes nearest Γ also stand for the longer waves that the mesh misses, so their shares, and those of the lowest frequencies, depend on the mesh.", "Tunnelling between branches is in the conductivity, and is left out of the shares of the heat and of the medians. Tunnelling isn't calculated again for any figure in grains, with one isotope or without four-phonon scattering.", "The grains' walls are taken to scatter every phonon.", "Wavevectors q are in the reciprocal axes of the conventional cell.", "The remaining notes are on the crystal's structure and ground state.", "A real form can lie above another if it is made at high pressure or temperature. DFT can also misrank two forms, as r²SCAN puts rutile above anatase, and hcp Co above bcc.", "In an intermetallic compound, boride, carbide or silicide of a transition metal, the gap in r²SCAN can be too wide as well as too narrow."], "values": {"conductivity_W_per_m_K": 19, "conductivity_by_axis_W_per_m_K": {"a": 16, "b": 16, "c": 25}, "isotopically_pure_conductivity_W_per_m_K": 21, "conductivity_in_100_nm_grains_W_per_m_K": 12, "lattice_thermal_diffusivity_mm2_per_s": 7.3, "isochoric_heat_capacity_MJ_per_m3_K": 2.63, "heat_carriers": {"median_free_path_nm": 48, "median_speed_km_per_s": 4.6, "median_lifetime_ps": 9.7, "percent_of_heat_capacity_that_carries_half_the_heat": 1.6}, "frequency_below_which_heat_is_carried_cm-1": {"50%": 126, "90%": 271}, "percent_of_heat_by_frequency_cm-1": {"0 to 50": 15, "50 to 100": 23, "100 to 150": 23, "150 to 200": 16, "200 to 250": 11, "250 to 300": 3, "300 to 350": 5, "over 350": 3}, "percent_of_heat_by_branch": {"1": 19, "2": 22, "3": 25, "4": 6, "5": 8, "6": 2, "7 to 27": 18}, "modes_that_carry_the_most_heat": [{"branch": 3, "at": "q = (1/11, 0, 1/9)", "equivalent_wavevectors": 12, "frequency_cm-1": 77, "speed_km_per_s": 7.8, "lifetime_ps": 29, "percent_of_heat": 5.5}, {"branch": 1, "at": "q = (1/11, 0, 0)", "equivalent_wavevectors": 6, "frequency_cm-1": 38, "speed_km_per_s": 4.9, "lifetime_ps": 71, "percent_of_heat": 3.4}, {"branch": 3, "at": "q = (1/11, 0, 0)", "equivalent_wavevectors": 6, "frequency_cm-1": 62, "speed_km_per_s": 7.9, "lifetime_ps": 26, "percent_of_heat": 3.2}, {"branch": 2, "at": "q = (1/11, 0, 1/9)", "equivalent_wavevectors": 12, "frequency_cm-1": 49, "speed_km_per_s": 5.1, "lifetime_ps": 31, "percent_of_heat": 2.6}, {"branch": 3, "at": "q = (1/11, 0, 2/9)", "equivalent_wavevectors": 12, "frequency_cm-1": 108, "speed_km_per_s": 7.5, "lifetime_ps": 16, "percent_of_heat": 2.2}, {"branch": 1, "at": "q = (1/11, 0, 1/9)", "equivalent_wavevectors": 12, "frequency_cm-1": 47, "speed_km_per_s": 4.8, "lifetime_ps": 30, "percent_of_heat": 2.2}, {"branch": 2, "at": "q = (1/11, 0, 0)", "equivalent_wavevectors": 6, "frequency_cm-1": 41, "speed_km_per_s": 5.2, "lifetime_ps": 37, "percent_of_heat": 2.0}, {"branch": 3, "at": "q = (0, 0, 1/9)", "equivalent_wavevectors": 2, "frequency_cm-1": 46, "speed_km_per_s": 8.0, "lifetime_ps": 54, "percent_of_heat": 1.7}], "heat_capacity_weighted_anharmonic_linewidth_percent_of_frequency": 0.44, "cubic_forces_at_classical_thermal_displacements_percent_of_harmonic": 11, "four_phonon_percent_of_heat_carrying_phonons_scattering": 3, "tunnelling_percent_of_conductivity": 1}, "measured": ["Measured on MoSi2 (C11b, I4/mmm): thermal conductivity 58.9 W/(m K).", "Measured on MoSi2 (tetragonal, I4/mmm): thermal conductivity 0.485 W/(cm K) (300 K).", "Measured on MoSi2 (I4/mmm): thermal conductivity 50.2 W/(m K) (298 K).", "Measured on MoSi2 (I4/mmm): thermal conductivity 63 W/(m K) (293 K, heating-element material).", "Measured on MoSi2 (I4/mmm): thermal conductivity 60 W/(m K) (ceramic, 298 K, dense, fine-grained, typical value).", "Measured on MoSi2 (tetragonal, I4/mmm): thermal conductivity 50 W/(m K)."], "structure": {"cell": {"a": 4.584, "c": 6.576}, "sites": [["Mo", "3c", 0.5, 0, 0], ["Si", "6i", 0.1639, 0.3278, 0]], "relaxed_in": "r²SCAN", "starting_structure": "a calculated one from the Materials Project"}, "ground_state": {"method": "r²SCAN", "program": "dft", "energy_above_hull_meV_per_atom": 30, "magnetic_order": "none"}, "notes_on_the_results": {"notes": ["The conductivity would be 3% higher without four-phonon scattering, and 1% lower in the relaxation-time approximation.", "Our own correction for the longest sound waves, which phono3py's mesh samples poorly, gives 10% of the conductivity.", "A separate calculation of its harmonic spectrum, by frozen waves, found no imaginary mode at its own wavevectors.", "The remaining notes are on the crystal's structure and ground state.", "The crystal lies 30 meV per atom above another structure of this formula, a measured one (COD 1010282) in space group I4/mmm."]}, "run_times": {"this_property": ["Drawing of randomly displaced supercells: 1 s on 4 vCPUs (AMD EPYC).", "r²SCAN single point, 100 runs: from 6 s (27 atoms, 54 k-points) to 38 s (45 atoms, 96 k-points) on 16 vCPUs (AMD EPYC), summing to 27 min.", "r²SCAN single point, 4 runs (27 atoms, 3×3×3 k-mesh): 15 to 17 s each on 4 vCPUs (AMD EPYC), summing to 63 s.", "phono3py and FourPhonon, phonon Boltzmann transport with three-phonon scattering and randomly sampled four-phonon processes, after a fit of force constants to given forces (9 atoms, 1,089 three-phonon q-points): 2.9 min on 16 vCPUs (AMD EPYC).", "Together these used 8.2 vCPU-hours."]}}